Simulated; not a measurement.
{"material": "Fm-3m MgO(100) on I4/mmm WSi₂(001)", "what": "A dielectric film's permittivity, and the inverse capacitance of its ideal interface, calculated in r²SCAN+rVV10", "check_against_measurements": "The interface capacitance from this method failed its check against measurements, so it is only an ideal, abrupt interface's and shouldn't be taken for a real device's. On six measured capacitors it did worse than guessing, being about 60 m²/F too low for two of amorphous Al₂O₃, for which sapphire stood in, and from 7 too low to 9 too high for the others. The permittivities were far better than guessing, but also missed the bars that were set beforehand: the static one through a few crystals with soft modes, and the electronic one narrowly.", "cell": {"method": "Both lattices are from r²SCAN+rVV10 in VASP, and the electrode is strained to fit the film. This is the pair's smallest fit, whose faces needn't be those that would grow. The learned potential PET-MAD, with D3's dispersion, relaxed 32 placings and chose the endings and how the two lie. r²SCAN+rVV10 in our DFT code then relaxed the stack to 0.01 eV/Å, within any symmetry that it nearly had, and with the electrode's last 3 Å held where that potential left it. The DFT runs have no spin. It wasn't searched for unstable modes, and nothing tests whether the two would react.", "film": {"bulk_lattice_lengths_A": [4.185, 4.185, 4.185], "atoms": 110, "thickness_between_outer_atoms_A": 21.9, "plane_at_the_interface_before_relaxing": "5 Mg and 5 O"}, "electrode": {"bulk_lattice_lengths_A": [3.204, 3.204, 7.795], "atoms": 36, "thickness_between_outer_atoms_A": 10.2, "plane_at_the_interface_before_relaxing": "4 Si", "strain_in_the_plane": "+3.3% and +3.3%"}, "shortest_distance_across": "1.75 Å, from the electrode's Si to the film's O"}, "definitions": "The permittivity is along the film's normal. For a film of thickness t, 1/C per area is t/(ε ε₀) plus this one interface's inverse capacitance, and a capacitor's other interface adds its own. t counts from where the film would begin if all its atoms had the density of its middle, and each Å by which that plane is moved into the film adds 11.29/ε m²/F. A negative value only means that the film acts thinner than t. The added oxide thickness is the same quantity in Å of SiO₂. The electrode's imperfect screening is included. A small part of that, the Fermi level's rise within its bands, was worked out from its levels outside the program. Here t counts from 1.52 Å above the electrode's highest atom. Our DFT code's own output counts t from the input's dielectric_boundary, midway between the two sides, and lacks that small part, so it prints another value.", "with_relaxed_ions": {"method": "r²SCAN+rVV10, on 4×4 k-points with 0.15 eV of Gaussian smearing. A charged sheet over the film draws in 3×10¹² electrons per cm², and the values come from a straight line through the potential's change in the film. The ions relax in its field, at 0 K, with the film free along its normal and in shear but clamped in its plane. Constant forces cancel those that the first relaxation left.", "program": "Our DFT code (PAW, 500 eV)", "known_error": "The permittivity was a median of 4% from measurements at room temperature, on 39 crystals, but four of the five measured above 30 came out 18 to 110% too high. The inverse capacitance failed its check, and in trials on about 40 stacks a thicker film, a tighter relaxation or an electrode's finer k-mesh moved it by up to 0.8 m²/F, but for one that then fell into another structure.", "errors_from_the_lines_bend_and_any_leak_alone": {"permittivity": 0.05, "inverse_capacitance_m2_per_F": 0.08}, "static_permittivity": 9.83, "inverse_interface_capacitance_m2_per_F": 0.2, "added_oxide_thickness_A": 0.1}, "with_frozen_ions": {"method": "r²SCAN+rVV10, on 4×4 k-points with 0.15 eV of Gaussian smearing. A charged sheet over the film draws in 3×10¹² electrons per cm², and the values come from a straight line through the potential's change in the film. The ions are frozen.", "program": "Our DFT code (PAW, 500 eV)", "known_error": "The permittivity was 5% too high on average, against 36 measured crystals. This inverse capacitance wasn't compared with measurements. A k-mesh twice as fine moved it by up to 0.3 m²/F on ten electrodes. VASP repeated it within 0.5 on five of the six stacks that had a value in both codes.", "errors_from_the_lines_bend_and_any_leak_alone": {"permittivity": 0.004, "inverse_capacitance_m2_per_F": 0.06}, "electronic_permittivity": 3.02, "inverse_interface_capacitance_m2_per_F": 1.5, "added_oxide_thickness_A": 0.5}, "bulk_crystal": {"method": "The dielectric response of the film's bulk crystal in r²SCAN+rVV10, along the film's normal, at 0 K and in a fixed cell", "program": "our DFT code", "known_error": "Against measurements, the electronic value was 5% too high on average (41 crystals). The static one was a median of 5% off (43), but up to 60% too high where a mode is soft, and over three times too high in rutile.", "pressure_at_this_lattice_GPa": 1.3, "static_permittivity": 9.38, "electronic_permittivity": 3.01}, "structure": {"about": "As relaxed above. The first 110 atoms are the film's.", "cell_in_the_plane_A": [[2.959, 5.918], [-5.918, 2.959]], "symbols": "Mg O Mg O Mg O Mg O Mg O Mg O Mg O Mg O Mg O Mg O Mg O Mg O Mg O Mg O Mg O Mg O Mg O Mg O Mg O Mg O Mg O Mg O Mg O Mg O Mg O Mg O Mg O Mg O Mg O Mg O Mg O Mg O Mg O Mg O Mg O Mg O Mg O Mg O Mg O Mg O Mg O Mg O Mg O Mg O Mg O Mg O Mg O Mg O Mg O Mg O Mg O Mg O Mg O Mg O Mg O Si W Si Si W Si Si W Si Si W Si Si W Si Si W Si Si W Si Si W Si Si W Si Si W Si Si W Si Si W Si", "positions_A": "-2.96 2.96 39.76; -1.48 4.44 39.80; -1.48 4.44 37.68; 0.00 2.96 37.68; -2.96 2.96 35.58; -1.48 4.44 35.58; -1.48 4.44 33.48; -2.96 2.96 33.48; 0.00 5.92 31.38; -1.48 4.44 31.38; -1.48 4.44 29.28; -2.96 5.92 29.28; -2.96 2.96 27.17; -1.48 4.44 27.17; -1.48 4.44 25.08; 0.00 2.96 25.07; -2.97 2.95 22.97; -1.48 4.44 23.01; -1.48 4.44 21.00; -2.93 2.98 20.85; -3.03 2.89 18.64; -1.48 4.44 17.95; -2.96 5.92 39.76; -1.48 7.40 39.80; -1.48 7.40 37.68; 0.00 5.92 37.68; -2.96 5.92 35.58; -1.48 7.40 35.58; -1.48 7.40 33.48; -2.96 5.92 33.48; -2.96 2.96 31.38; -1.48 7.40 31.38; -1.48 7.40 29.28; -2.96 8.88 29.28; -2.96 5.92 27.17; -1.48 7.40 27.17; -1.48 7.40 25.07; 0.00 5.92 25.07; -2.97 5.93 22.97; -1.48 7.39 22.97; -1.48 7.38 20.85; -2.93 5.88 20.85; -3.03 5.99 18.64; -1.51 7.35 18.82; 2.96 5.92 39.76; -4.44 4.44 39.80; -4.44 4.44 37.68; -2.96 2.96 37.68; 2.96 5.92 35.58; -4.44 4.44 35.58; -4.44 4.44 33.48; 0.00 0.00 33.48; -2.96 5.92 31.38; -4.44 4.44 31.38; -4.44 4.44 29.28; 0.00 2.96 29.28; 0.00 0.00 27.17; -4.44 4.44 27.17; -4.44 4.44 25.07; -2.96 2.96 25.07; -2.96 8.88 22.96; -4.44 4.44 22.97; -4.42 4.44 20.85; -5.92 2.96 20.89; -5.92 2.96 18.78; -4.39 4.41 18.82; 0.00 2.96 39.76; 1.48 4.44 39.80; 1.48 4.44 37.68; -2.96 5.92 37.68; 0.00 2.96 35.58; 1.48 4.44 35.58; 1.48 4.44 33.48; 0.00 2.96 33.48; -2.96 8.88 31.38; 1.48 4.44 31.38; 1.48 4.44 29.28; 0.00 5.92 29.28; 0.00 2.96 27.17; 1.48 4.44 27.17; 1.48 4.44 25.07; -2.96 5.92 25.07; 0.01 2.95 22.97; 1.48 4.43 22.97; 1.47 4.44 20.85; -0.02 2.99 20.85; 0.07 2.89 18.64; 1.43 4.46 18.82; 0.00 5.92 39.76; -1.48 1.48 39.80; -1.48 1.48 37.68; 2.96 5.92 37.68; 0.00 5.92 35.58; -1.48 1.48 35.58; -1.48 1.48 33.48; 0.00 5.92 33.48; 0.00 2.96 31.38; -1.48 1.48 31.38; -1.48 1.48 29.28; -2.96 2.96 29.28; 0.00 5.92 27.17; -1.48 1.48 27.17; -1.48 1.48 25.07; 2.96 5.92 25.07; 0.01 5.92 22.97; -1.48 1.48 22.97; -1.48 1.49 20.85; -0.03 5.89 20.85; 0.07 5.98 18.64; -1.45 1.53 18.82; 0.00 7.40 6.00; -2.22 6.66 7.19; 0.00 7.40 8.46; -2.22 6.66 9.74; 0.00 7.40 11.02; -2.22 6.65 12.31; 0.00 7.40 13.60; -2.28 6.61 14.86; -2.96 1.48 16.06; -1.48 4.44 6.00; -3.70 3.70 7.19; -1.48 4.44 8.46; -3.70 3.70 9.74; -1.48 4.44 11.01; -3.69 3.69 12.31; -1.48 4.44 13.59; -3.65 3.64 14.86; -1.48 4.44 16.20; -2.96 8.88 6.00; 0.74 5.18 7.19; -2.96 8.88 8.46; 0.74 5.18 9.74; 2.96 5.92 11.03; 0.73 5.18 12.31; -2.96 8.88 13.58; 0.69 5.24 14.86; -5.92 2.96 16.00; -4.44 5.92 6.00; -0.74 2.22 7.19; -4.44 5.92 8.46; -0.74 2.22 9.74; 1.48 2.96 11.02; -0.73 2.23 12.31; -4.44 5.92 13.60; -0.68 2.27 14.86; 1.48 2.96 16.06"}, "run_times": ["structure search with the learned potential PET-MAD and D3 (146 atoms): 149 s on 16 vCPUs (Intel Xeon).", "r²SCAN+rVV10 relaxation of the stack in our DFT code (146 atoms): 314 s on 16 vCPUs (AMD EPYC).", "r²SCAN+rVV10 gating of the stack with frozen ions in our DFT code (146 atoms): 322 s on 16 vCPUs (AMD EPYC).", "r²SCAN+rVV10 gating of the stack with relaxed ions in our DFT code (146 atoms): 836 s on 16 vCPUs (AMD EPYC).", "r²SCAN+rVV10 dielectric response of the bulk crystal in our DFT code (2 atoms): 12 s on 16 vCPUs (AMD EPYC)."]}